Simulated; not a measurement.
{"formula": "CdSe", "space_group": "P6_3mc", "property": "the cohesive energy, and the share of it that comes from correlation", "method": {"name": "AFQMC on cohesion, starting from the crystal as relaxed in r²SCAN+rVV10", "program": "Our DFT code; VASP 6.6.1", "as_run": ["Our DFT code calculated the energy by auxiliary-field quantum Monte Carlo (AFQMC) for the structure that r²SCAN+rVV10 relaxed, in a supercell of 12 atoms at one k-point, with a basis made from PBEsol's orbitals. VASP carried it to the infinite crystal by the random-phase approximation (RPA) on Hartree–Fock orbitals."], "by_quantity": ["cohesive energy: AFQMC"], "in_general": "Auxiliary-field quantum Monte Carlo (AFQMC), without a constraint, in a supercell of up to 168 electrons, carried to the infinite crystal by Hartree–Fock and the random-phase approximation (RPA). It leaves out vibrations and spin–orbit coupling. Our DFT code does the random walk, with harder atomic datasets than a ground state's, at their own cutoff. VASP gives Hartree–Fock and the RPA. Our own scripts choose the supercells, extrapolate in the basis and the k-mesh, and add the parts.", "caveats": ["The error is judged from tests against measurements, the walk's noise and the supercell's shape."]}, "notes": ["Our DFT code calculated the energy by auxiliary-field quantum Monte Carlo (AFQMC) for the structure that r²SCAN+rVV10 relaxed, in a supercell of 12 atoms at one k-point, with a basis made from PBEsol's orbitals. VASP carried it to the infinite crystal by the random-phase approximation (RPA) on Hartree–Fock orbitals.", "All of these leave out spin–orbit coupling, which lowers a free atom of Se. That would make a measured cohesive energy lower by up to 0.06 eV per atom, which the error doesn't include.", "The error is judged from tests against measurements, the walk's noise and the supercell's shape. Much of it cancels between two forms of one formula, whose corrections have differed by about 0.02 eV per atom in our runs. The walk had 351 orbitals, and was carried to a complete basis by walking with more for each electron in a cell of 4 atoms. The last part of that way is by a rule that we fitted on smaller crystals and free atoms. It adds 0.47 eV per atom to the crystal's energy, which the free atoms' calculated part largely cancels."], "caution": "Some of these results are doubtful; see the notes after them.", "structure": {"cell": {"a": 4.317, "c": 7.041}, "sites": [["Cd", "2b", "1/3", "2/3", 0], ["Se", "2b", "1/3", "2/3", 0.3759]], "relaxed_in": "r²SCAN+rVV10", "starting_structure": "a measured one from the Crystallography Open Database"}, "values": {"cohesive_energy_by_AFQMC_in_eV_per_atom": 2.61, "correction_by_AFQMC_to_the_cohesive_energy_in_eV_per_atom": -0.13, "share_of_the_cohesive_energy_that_comes_from_correlation_in_%": 40}, "notes_on_the_results": {"notes": ["Cohesive energy by AFQMC: 2.61 ± 0.11 eV per atom, from free atoms that are calculated in the same way, without zero-point motion.", "r²SCAN+rVV10 itself gives 2.74 eV per atom, so the correction by AFQMC is −0.13 ± 0.11.", "That correction is under twice its error, so it doesn't quite settle whether the two methods disagree.", "On the same structure, Hartree–Fock gives 1.56 eV per atom, and with the RPA's correlation on its orbitals it gives 2.33. The walk adds 0.28 to that, since the RPA overstates the free atoms' correlation more than the crystal's. So correlation gives 40 ± 2% of the cohesive energy."], "on_the_method": {"uncertainty_of_the_calculation": {"cohesive energy": "0.11 eV per atom"}}}, "run_times": {"this_calculation": ["Our DFT code, PBEsol ground state (4 atoms, 32 k-points): 2 s on 4 vCPUs (Intel Xeon).", "Our DFT code, free-projection AFQMC energy with its PBEsol orbitals (12 atoms, 1 k-point, 108 correlated electrons, 351 orbitals, statistical error of 0.9 meV per atom): 80 min on 32 vCPUs (Intel Xeon).", "Our DFT code, free-projection AFQMC energy with its PBEsol orbitals, 2 runs (4 atoms, 1 k-point, 36 correlated electrons, statistical error of 1.0 meV per atom): 4.1 min (117 orbitals) and 13 min (216 orbitals) on 16 vCPUs (Intel Xeon)."]}}